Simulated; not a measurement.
{"pair": "Ge–Nb", "atomic_numbers": [32, 41], "series": ["Short-range repulsion between Ge and another atom", "Short-range repulsion between Nb and another atom"], "about": "The energy of two neutral atoms as they're pushed together, over that of the separate atoms in the same method. It sets how an ion scatters and slows in plasma etching, sputtering and implantation. Each value is that of the lowest electronic state found with the nuclei at rest. A real collision can be too fast to stay in that state, and can eject electrons, and in a solid the neighbours change the last few eV.", "method": "All-electron calculations in PySCF, spin-unrestricted, with scalar relativity (spin-free X2C), Gaussian nuclei, density fitting and no spin–orbit coupling. The basis is Dyall's uncontracted all-electron triple-zeta one, to which we added even-tempered diffuse functions, and d and f functions in its gaps. It has no counterpoise correction. Of the functionals, r²SCAN is the main one, and only ωB97M-V has a term for dispersion.", "search": "At each distance r²SCAN searched the spins and the numbers of filled σ, π, δ and φ orbitals, in the like double-zeta basis, with real orbitals and the symmetry C2v. It moved one electron at a time, tried the neighbouring distances' configurations and orbitals, and tried opposite spins on the two atoms. The other methods ranked up to twelve of its configurations within 2 eV of its lowest, in that basis. Its own lowest few and each of theirs were then run in the triple-zeta basis, where each method gives its lowest. They all start from r²SCAN's orbitals, so they can miss a state that it puts higher or lacks, as where Hartree–Fock would part the two spins further, or slide into another of the same symmetry. No solution's stability was tested, so one may be a saddle point, and too high. For each free atom, up to eight within 2 eV were run in every method. A d-block atom was also run from every high-spin filling of its s and d orbitals, and of their hybrids. Under about 100 eV, Hartree–Fock then made a like search of its own for the pair, and gives the lower of its two results. MP2 and CCSD(T) weren't run on that search's states.", "correlated_methods": "CCSD(T) is unrestricted MP2 in the triple-zeta basis, plus the difference between CCSD(T) and MP2 in the double-zeta one, without its highest empty orbitals. For the pair it's the lowest over the configurations that are lowest in r²SCAN, ωB97M-V or MP2. A run with an amplitude over 0.6 has broken down, and isn't counted, for the pair or for an atom. CCSD(T) also needs the same Hartree–Fock determinant in both bases. So under 100 eV it isn't given where a jump in the difference between their MP2 correlation energies suggests otherwise, as at about 0.2% of points. MP2 and CCSD(T) correlate the outer 27 of the 73 electrons, and are given only at distances where a gap still lies between those and the rest. In MP2 tests of four heavy pairs that freeze shallow shells, that raised the repulsion by up to 4% at 20 to 110 eV, and by up to 16% at a few eV.", "formulas": "ZBL, Kr–C and Molière aren't calculations of this pair. They're the general screened Coulomb formulas that simulators of sputtering and implantation use, with the last two on Firsov's screening length, as in SDTrimSP's manual (Mutzke et al., report IPP 2019-02).", "numerical_checks": "A sample of 89 pairs was searched again, about twice as widely. Atoms with open d shells are the hardest to search, and there is one such atom in 39 of those pairs, and two in 14. Of the sample's 1845 distances, the second search was over 0.05 eV lower at 5 (at worst by 0.08 eV, for Mg–La at 2.2 Å, or 4% of its energy of 2.11 eV), and the first at 4 (at worst by 0.12 eV, for Br–Zr at 2 Å, or 7.1% of its energy of -1.67 eV). At 24 test geometries of 12 pairs, a much finer grid, exact integrals on the same density, and dropping fewer nearly dependent functions each moved r²SCAN's repulsion by at most 0.004 eV, and at most 0.7%.", "lab_check": "This sort of pair hasn't been checked against measurements, which we have only for pairs of noble gases. Pairs of noble gases missed our check against 26 curves of 14 pairs, which were fitted to the scattering of fast beams between 1954 and 1974, and mostly come from one review (Leonas, Sov. Phys. Usp. 15, 266 (1973)). At the middles of those curves, from 0.4 to 78 eV, r²SCAN's closest approach is off by a mean 5.4% (the mark was 5%, the signed mean is +3.7% and the worst 13%), CCSD(T)'s by 5.4% and the ZBL formula's by 9.7%. In its changes between pairs, of a mean 0.61 Å, r²SCAN is off by 21% (the mark was a third), with the right sign in 219 of the 222 over 0.1 Å.", "free_atoms_in_r²SCAN": {"Ge": {"spin": 2, "highest_filled_level_eV": -4.69}, "Nb": {"spin": 5, "highest_filled_level_eV": -3.62}}, "energies_eV": [{"distance_Å": 0.3, "r²SCAN": 8339.4, "LDA": 8319.2, "PBE0": 8334.4, "ωB97M-V": 8339.1, "Hartree–Fock": 8347.3, "ZBL": 8453.7, "Kr–C": 8243.7, "Molière": 8634.7}, {"distance_Å": 0.35, "r²SCAN": 5622.7, "LDA": 5605.7, "PBE0": 5620.0, "ωB97M-V": 5623.7, "Hartree–Fock": 5635.3, "ZBL": 5692.5, "Kr–C": 5563.1, "Molière": 6079.3}, {"distance_Å": 0.4, "r²SCAN": 3888.2, "LDA": 3874.0, "PBE0": 3885.3, "ωB97M-V": 3888.6, "Hartree–Fock": 3896.3, "MP2": 3891.3, "CCSD(T)": 3892.6, "ZBL": 3965.6, "Kr–C": 3874.0, "Molière": 4417.1}, {"distance_Å": 0.45, "r²SCAN": 2786.0, "LDA": 2774.1, "PBE0": 2783.7, "ωB97M-V": 2786.6, "Hartree–Fock": 2793.1, "MP2": 2788.2, "CCSD(T)": 2789.1, "ZBL": 2838.9, "Kr–C": 2766.9, "Molière": 3282.5}, {"distance_Å": 0.5, "r²SCAN": 2061.5, "LDA": 2051.5, "PBE0": 2060.4, "ωB97M-V": 2062.6, "Hartree–Fock": 2070.8, "MP2": 2064.4, "CCSD(T)": 2065.8, "ZBL": 2078.0, "Kr–C": 2018.1, "Molière": 2480.2}, {"distance_Å": 0.6, "r²SCAN": 1098.3, "LDA": 1091.5, "PBE0": 1097.4, "ωB97M-V": 1098.6, "Hartree–Fock": 1103.1, "MP2": 1097.5, "CCSD(T)": 1098.5, "ZBL": 1172.8, "Kr–C": 1129.3, "Molière": 1466.6}, {"distance_Å": 0.7, "r²SCAN": 614.8, "LDA": 609.8, "PBE0": 614.5, "ωB97M-V": 615.3, "Hartree–Fock": 619.1, "MP2": 613.6, "CCSD(T)": 614.5, "ZBL": 697.6, "Kr–C": 665.9, "Molière": 895.6}, {"distance_Å": 0.8, "r²SCAN": 368.9, "LDA": 364.8, "PBE0": 368.8, "ωB97M-V": 369.3, "Hartree–Fock": 373.5, "MP2": 367.7, "CCSD(T)": 368.8, "ZBL": 431.3, "Kr–C": 408.3, "Molière": 559.1}, {"distance_Å": 0.9, "r²SCAN": 232.3, "LDA": 228.7, "PBE0": 232.4, "ωB97M-V": 232.7, "Hartree–Fock": 237.4, "MP2": 231.2, "CCSD(T)": 232.5, "ZBL": 274.9, "Kr–C": 257.7, "Molière": 354.8}, {"distance_Å": 1.0, "r²SCAN": 149.7, "LDA": 146.4, "PBE0": 149.8, "ωB97M-V": 150.0, "Hartree–Fock": 155.2, "MP2": 148.6, "CCSD(T)": 150.0, "ZBL": 179.6, "Kr–C": 166.3, "Molière": 228.0}, {"distance_Å": 1.1, "r²SCAN": 97.18, "LDA": 94.09, "PBE0": 97.25, "ωB97M-V": 97.3, "Hartree–Fock": 102.2, "MP2": 96.11, "CCSD(T)": 97.41, "ZBL": 119.9, "Kr–C": 109.1, "Molière": 148.0}, {"distance_Å": 1.2, "r²SCAN": 62.59, "LDA": 60.02, "PBE0": 62.83, "ωB97M-V": 63.1, "Hartree–Fock": 67.44, "MP2": 61.98, "CCSD(T)": 63.02, "ZBL": 81.59, "Kr–C": 72.5, "Molière": 96.87}, {"distance_Å": 1.3, "r²SCAN": 40.0, "LDA": 37.74, "PBE0": 40.27, "ωB97M-V": 40.46, "Hartree–Fock": 44.71, "MP2": 39.45, "CCSD(T)": 40.4, "ZBL": 56.47, "Kr–C": 48.67, "Molière": 63.85}, {"distance_Å": 1.4, "r²SCAN": 25.28, "LDA": 23.26, "PBE0": 25.52, "ωB97M-V": 25.65, "Hartree–Fock": 29.72, "MP2": 24.59, "CCSD(T)": 25.53, "ZBL": 39.71, "Kr–C": 32.94, "Molière": 42.34}, {"distance_Å": 1.5, "r²SCAN": 15.66, "LDA": 13.83, "PBE0": 15.85, "ωB97M-V": 15.91, "Hartree–Fock": 19.68, "MP2": 15.08, "CCSD(T)": 15.81, "ZBL": 28.33, "Kr–C": 22.43, "Molière": 28.22}, {"distance_Å": 1.6, "r²SCAN": 9.159, "LDA": 7.485, "PBE0": 9.403, "ωB97M-V": 9.478, "Hartree–Fock": 12.78, "MP2": 8.792, "CCSD(T)": 9.282, "ZBL": 20.48, "Kr–C": 15.36, "Molière": 18.89}, {"distance_Å": 1.8, "r²SCAN": 1.706, "LDA": 0.273, "PBE0": 1.94, "ωB97M-V": 2.099, "Hartree–Fock": 5.109, "MP2": 1.55, "CCSD(T)": 1.758, "ZBL": 11.08, "Kr–C": 7.301, "Molière": 8.563}, {"distance_Å": 2.0, "r²SCAN": -1.334, "LDA": -2.636, "PBE0": -1.102, "ωB97M-V": -0.904, "Hartree–Fock": 1.673, "MP2": -1.82, "CCSD(T)": -1.307, "ZBL": 6.24, "Kr–C": 3.517, "Molière": 3.93}, {"distance_Å": 2.2, "r²SCAN": -2.281, "LDA": -3.459, "PBE0": -2.039, "ωB97M-V": -1.807, "Hartree–Fock": 0.141, "MP2": -2.149, "CCSD(T)": -2.235, "ZBL": 3.625, "Kr–C": 1.712, "Molière": 1.822}], "closest_approach": {"about": "The turning point of a head-on collision with that energy in the centre-of-mass frame, by interpolating each method's energies.", "values": [{"energy_eV": 1, "distance_Å": {"r²SCAN": 1.833, "LDA": 1.769, "PBE0": 1.844, "ωB97M-V": 1.853, "Hartree–Fock": 2.057, "MP2": 1.822, "CCSD(T)": 1.835, "ZBL": 2.71, "Kr–C": 2.351, "Molière": 2.358}, "formulas'_errors_in_%_of_r²SCAN's_distance": {"ZBL": 47.9, "Kr–C": 28.3, "Molière": 28.6}, "of_the_methods_but_Hartree–Fock": {"spread_in_%_of_r²SCAN's_distance": 4.6, "against_ZBL": "all stop the atoms closer together"}}, {"energy_eV": 3, "distance_Å": {"r²SCAN": 1.75, "LDA": 1.703, "PBE0": 1.758, "ωB97M-V": 1.763, "Hartree–Fock": 1.907, "MP2": 1.746, "CCSD(T)": 1.752, "ZBL": 2.272, "Kr–C": 2.044, "Molière": 2.07}, "formulas'_errors_in_%_of_r²SCAN's_distance": {"ZBL": 29.9, "Kr–C": 16.8, "Molière": 18.3}, "of_the_methods_but_Hartree–Fock": {"spread_in_%_of_r²SCAN's_distance": 3.5, "against_ZBL": "all stop the atoms closer together"}}, {"energy_eV": 10, "distance_Å": {"r²SCAN": 1.585, "LDA": 1.556, "PBE0": 1.589, "ωB97M-V": 1.59, "Hartree–Fock": 1.655, "MP2": 1.578, "CCSD(T)": 1.587, "ZBL": 1.835, "Kr–C": 1.715, "Molière": 1.761}, "formulas'_errors_in_%_of_r²SCAN's_distance": {"ZBL": 15.8, "Kr–C": 8.2, "Molière": 11.1}, "of_the_methods_but_Hartree–Fock": {"spread_in_%_of_r²SCAN's_distance": 2.2, "against_ZBL": "all stop the atoms closer together"}}, {"energy_eV": 30, "distance_Å": {"r²SCAN": 1.363, "LDA": 1.348, "PBE0": 1.365, "ωB97M-V": 1.366, "Hartree–Fock": 1.398, "MP2": 1.358, "CCSD(T)": 1.365, "ZBL": 1.483, "Kr–C": 1.424, "Molière": 1.485}, "formulas'_errors_in_%_of_r²SCAN's_distance": {"ZBL": 8.8, "Kr–C": 4.5, "Molière": 8.9}, "of_the_methods_but_Hartree–Fock": {"spread_in_%_of_r²SCAN's_distance": 1.3, "against_ZBL": "all stop the atoms closer together"}}, {"energy_eV": 100, "distance_Å": {"r²SCAN": 1.093, "LDA": 1.086, "PBE0": 1.094, "ωB97M-V": 1.094, "Hartree–Fock": 1.105, "MP2": 1.091, "CCSD(T)": 1.094, "ZBL": 1.147, "Kr–C": 1.121, "Molière": 1.192}, "formulas'_errors_in_%_of_r²SCAN's_distance": {"ZBL": 4.9, "Kr–C": 2.5, "Molière": 9.1}, "of_the_methods_but_Hartree–Fock": {"spread_in_%_of_r²SCAN's_distance": 0.7, "against_ZBL": "all stop the atoms closer together"}}, {"energy_eV": 300, "distance_Å": {"r²SCAN": 0.844, "LDA": 0.841, "PBE0": 0.844, "ωB97M-V": 0.844, "Hartree–Fock": 0.847, "MP2": 0.843, "CCSD(T)": 0.844, "ZBL": 0.88, "Kr–C": 0.866, "Molière": 0.938}, "formulas'_errors_in_%_of_r²SCAN's_distance": {"ZBL": 4.3, "Kr–C": 2.7, "Molière": 11.1}, "of_the_methods_but_Hartree–Fock": {"spread_in_%_of_r²SCAN's_distance": 0.4, "against_ZBL": "all stop the atoms closer together"}}, {"energy_eV": 1000, "distance_Å": {"r²SCAN": 0.616, "LDA": 0.615, "PBE0": 0.615, "ωB97M-V": 0.616, "Hartree–Fock": 0.616, "MP2": 0.615, "CCSD(T)": 0.616, "ZBL": 0.63, "Kr–C": 0.622, "Molière": 0.677}, "formulas'_errors_in_%_of_r²SCAN's_distance": {"ZBL": 2.3, "Kr–C": 1.1, "Molière": 10.0}, "of_the_methods_but_Hartree–Fock": {"spread_in_%_of_r²SCAN's_distance": 0.2, "against_ZBL": "all stop the atoms closer together"}}, {"energy_eV": 3000, "distance_Å": {"r²SCAN": 0.4384, "LDA": 0.4378, "PBE0": 0.4383, "ωB97M-V": 0.4385, "Hartree–Fock": 0.4388, "MP2": 0.4385, "CCSD(T)": 0.4386, "ZBL": 0.4415, "Kr–C": 0.4377, "Molière": 0.4658}, "formulas'_errors_in_%_of_r²SCAN's_distance": {"ZBL": 0.7, "Kr–C": -0.2, "Molière": 6.2}, "of_the_methods_but_Hartree–Fock": {"spread_in_%_of_r²SCAN's_distance": 0.2, "against_ZBL": "all stop the atoms closer together"}}]}, "momentum_transfer_cross_section": {"about": "The classical scattering integral of 1 − cos θ over the impact area, at that energy in the centre-of-mass frame, by our own quadrature. A calculated curve counts only where it's positive, so the pair's attraction is left out. The nuclear stopping is the energy that the moving atom loses to one at rest, integrated over the impact area, and so is that area times half its loss in a head-on collision. It's for the elements' mean masses, and leaves out electronic stopping.", "values": [{"energy_eV": 100, "area_Å²": {"r²SCAN": 4.36, "LDA": 4.3, "PBE0": 4.37, "ωB97M-V": 4.37, "Hartree–Fock": 4.47, "MP2": 4.34, "CCSD(T)": 4.37, "ZBL": 4.82, "Kr–C": 4.58, "Molière": 5.11}, "formulas'_errors_in_%_of_r²SCAN's_area": {"ZBL": 10.5, "Kr–C": 4.9, "Molière": 17.0}, "nuclear_stopping": {"Ge on Nb": {"energy_in_the_laboratory_eV": 178, "eV_Å²": {"r²SCAN": 383.0, "ZBL": 423.0}}, "Nb on Ge": {"energy_in_the_laboratory_eV": 228, "eV_Å²": {"r²SCAN": 490.0, "ZBL": 541.0}}}}, {"energy_eV": 300, "area_Å²": {"r²SCAN": 2.7, "LDA": 2.68, "PBE0": 2.7, "ωB97M-V": 2.7, "Hartree–Fock": 2.73, "MP2": 2.69, "CCSD(T)": 2.7, "ZBL": 2.91, "Kr–C": 2.82, "Molière": 3.26}, "formulas'_errors_in_%_of_r²SCAN's_area": {"ZBL": 7.9, "Kr–C": 4.4, "Molière": 20.7}, "nuclear_stopping": {"Ge on Nb": {"energy_in_the_laboratory_eV": 535, "eV_Å²": {"r²SCAN": 711.0, "ZBL": 767.0}}, "Nb on Ge": {"energy_in_the_laboratory_eV": 684, "eV_Å²": {"r²SCAN": 910.0, "ZBL": 981.0}}}}, {"energy_eV": 1000, "area_Å²": {"r²SCAN": 1.45, "LDA": 1.45, "PBE0": 1.45, "ωB97M-V": 1.45, "Hartree–Fock": 1.46, "MP2": 1.45, "CCSD(T)": 1.45, "ZBL": 1.55, "Kr–C": 1.51, "Molière": 1.79}, "formulas'_errors_in_%_of_r²SCAN's_area": {"ZBL": 6.7, "Kr–C": 4.0, "Molière": 23.4}, "nuclear_stopping": {"Ge on Nb": {"energy_in_the_laboratory_eV": 1782, "eV_Å²": {"r²SCAN": 1280.0, "ZBL": 1360.0}}, "Nb on Ge": {"energy_in_the_laboratory_eV": 2279, "eV_Å²": {"r²SCAN": 1630.0, "ZBL": 1740.0}}}}, {"energy_eV": 3000, "area_Å²": {"r²SCAN": 0.783, "LDA": 0.781, "PBE0": 0.783, "ωB97M-V": 0.783, "Hartree–Fock": 0.784, "MP2": 0.783, "CCSD(T)": 0.784, "ZBL": 0.796, "Kr–C": 0.781, "Molière": 0.91}, "formulas'_errors_in_%_of_r²SCAN's_area": {"ZBL": 1.7, "Kr–C": -0.3, "Molière": 16.2}, "nuclear_stopping": {"Ge on Nb": {"energy_in_the_laboratory_eV": 5345, "eV_Å²": {"r²SCAN": 2060.0, "ZBL": 2100.0}}, "Nb on Ge": {"energy_in_the_laboratory_eV": 6838, "eV_Å²": {"r²SCAN": 2640.0, "ZBL": 2680.0}}}}]}, "electronic_states": {"about": "In r²SCAN. The screening is the energy as a share of the bare nuclei's repulsion. The spin is the excess of electrons with one spin over those with the other, or 2S. Where S² is well over S(S + 1), the determinant mixes several spin states, and its spin needn't be the true ground state's. Other methods' spins are given where their lowest configuration's differs. A dipole is positive if the second atom's end is. The next configuration's energy is over the lowest's, and is given only where one that was run lies within 1 eV. It has to differ in its numbers of σ, π, δ or φ electrons, or of doubly filled orbitals.", "values": [{"distance_Å": 0.3, "screening": 0.132, "electrons": "29 σ, 32 π, 12 δ", "spin": 1, "S²": 0.76, "highest_filled_level_eV": -3.47, "dipole_D": -2.08, "starts_tried": 5}, {"distance_Å": 0.35, "screening": 0.104, "electrons": "29 σ, 32 π, 12 δ", "spin": 1, "S²": 0.77, "highest_filled_level_eV": -3.15, "dipole_D": -2.61, "next_configuration_eV": 0.92, "starts_tried": 11}, {"distance_Å": 0.4, "screening": 0.0823, "electrons": "28 σ, 33 π, 12 δ", "spin": 1, "S²": 0.76, "highest_filled_level_eV": -3.23, "dipole_D": 2.11, "next_configuration_eV": 0.1, "starts_tried": 12}, {"distance_Å": 0.45, "screening": 0.0664, "electrons": "29 σ, 32 π, 12 δ", "spin": 1, "S²": 0.75, "highest_filled_level_eV": -3.61, "dipole_D": -0.45, "next_configuration_eV": 0.33, "starts_tried": 8}, {"distance_Å": 0.5, "screening": 0.0546, "electrons": "29 σ, 32 π, 12 δ", "spin": 1, "S²": 0.75, "highest_filled_level_eV": -4.09, "dipole_D": 2.36, "starts_tried": 8}, {"distance_Å": 0.6, "screening": 0.0349, "electrons": "30 σ, 31 π, 12 δ", "spin": 1, "S²": 0.76, "highest_filled_level_eV": -4.41, "dipole_D": 3.28, "next_configuration_eV": 0.07, "starts_tried": 21}, {"distance_Å": 0.7, "screening": 0.0228, "electrons": "30 σ, 32 π, 11 δ", "spin": 1, "S²": 0.75, "highest_filled_level_eV": -4.75, "dipole_D": 4.21, "next_configuration_eV": 0.6, "starts_tried": 15}, {"distance_Å": 0.8, "screening": 0.0156, "electrons": "30 σ, 32 π, 11 δ", "spin": 1, "S²": 0.75, "highest_filled_level_eV": -4.56, "dipole_D": 4.46, "starts_tried": 14}, {"distance_Å": 0.9, "screening": 0.0111, "electrons": "30 σ, 32 π, 11 δ", "spin": 1, "S²": 0.75, "highest_filled_level_eV": -4.13, "dipole_D": 4.43, "starts_tried": 14}, {"distance_Å": 1.0, "screening": 0.00793, "electrons": "30 σ, 32 π, 11 δ", "spin": 1, "S²": 0.75, "highest_filled_level_eV": -3.6, "dipole_D": 4.18, "next_configuration_eV": 0.82, "starts_tried": 14}, {"distance_Å": 1.1, "screening": 0.00566, "electrons": "30 σ, 32 π, 11 δ", "spin": 1, "S²": 0.75, "highest_filled_level_eV": -3.12, "dipole_D": 3.85, "spin_in_other_methods": {"Hartree–Fock": 3}, "next_configuration_eV": 0.06, "starts_tried": 15}, {"distance_Å": 1.2, "screening": 0.00398, "electrons": "31 σ, 32 π, 10 δ", "spin": 3, "S²": 3.76, "highest_filled_level_eV": -4.02, "dipole_D": 1.83, "next_configuration_eV": 0.67, "starts_tried": 27}, {"distance_Å": 1.3, "screening": 0.00275, "electrons": "31 σ, 32 π, 10 δ", "spin": 3, "S²": 3.76, "highest_filled_level_eV": -4.09, "dipole_D": 2.32, "starts_tried": 25}, {"distance_Å": 1.4, "screening": 0.00187, "electrons": "31 σ, 32 π, 10 δ", "spin": 3, "S²": 3.76, "highest_filled_level_eV": -3.84, "dipole_D": 2.55, "next_configuration_eV": 0.98, "starts_tried": 27}, {"distance_Å": 1.5, "screening": 0.00124, "electrons": "31 σ, 32 π, 10 δ", "spin": 3, "S²": 3.77, "highest_filled_level_eV": -3.45, "dipole_D": 2.69, "next_configuration_eV": 0.3, "starts_tried": 36}, {"distance_Å": 1.6, "screening": 0.000776, "electrons": "32 σ, 32 π, 9 δ", "spin": 3, "S²": 3.77, "highest_filled_level_eV": -4.07, "dipole_D": 0.93, "next_configuration_eV": 0.2, "starts_tried": 39}, {"distance_Å": 1.8, "screening": 0.000162, "electrons": "32 σ, 32 π, 9 δ", "spin": 3, "S²": 3.78, "highest_filled_level_eV": -4.44, "dipole_D": 1.58, "spin_in_other_methods": {"MP2": 1}, "next_configuration_eV": 0.36, "starts_tried": 37}, {"distance_Å": 2.0, "screening": -0.000141, "electrons": "32 σ, 32 π, 9 δ", "spin": 3, "S²": 3.83, "highest_filled_level_eV": -4.6, "dipole_D": 2.24, "spin_in_other_methods": {"MP2": 1}, "next_configuration_eV": 0.79, "starts_tried": 45}, {"distance_Å": 2.2, "screening": -0.000266, "electrons": "32 σ, 32 π, 9 δ", "spin": 3, "S²": 4.03, "highest_filled_level_eV": -4.55, "dipole_D": 2.67, "spin_in_other_methods": {"MP2": 1}, "next_configuration_eV": 0.23, "starts_tried": 42}]}, "convergence_with_the_basis": [{"distance_Å": 0.45, "r²SCAN_eV": {"double_zeta": 2813.5, "triple_zeta": 2786.0, "quadruple_zeta": 2782.1}, "triple_over_quadruple_in_%": 0.1}, {"distance_Å": 0.8, "r²SCAN_eV": {"double_zeta": 371.0, "triple_zeta": 368.9, "quadruple_zeta": 367.5}, "triple_over_quadruple_in_%": 0.4}, {"distance_Å": 1.4, "r²SCAN_eV": {"double_zeta": 25.4, "triple_zeta": 25.28, "quadruple_zeta": 25.13}, "triple_over_quadruple_in_%": 0.6}, {"distance_Å": 1.8, "r²SCAN_eV": {"double_zeta": 1.746, "triple_zeta": 1.706, "quadruple_zeta": 1.683}, "triple_over_quadruple_in_%": 1.3}], "against_VASP": {"about": "How close VASP's PAW files can come. These are other runs than those above: r²SCAN without spin and with Fermi smearing of 0.3 eV, for the pair and its atoms, so that both codes treat spin and occupations alike. The values are free energies. VASP had its PBE-made files, a cubic box of 11 Å and the stated cutoff. Its error is against PySCF with all electrons, and includes those of its frozen cores, its overlapping spheres, its cutoff and its box, and that of PySCF's basis. The box's reached 3.5% in tests with Cs, at 3 eV. VASP's error is given as a percentage only where the all-electron repulsion is over 3 eV. A null is a run that didn't converge or finish, as VASP's may not where its spheres overlap far.", "values": [{"distance_Å": 1.0, "all_electrons_eV": 147.7, "VASP_eV": {"Ge and Nb_pv at 400 eV": 85.13, "Ge_d and Nb_sv at 400 eV": 134.4, "Ge_sv_GW and Nb_sv_GW at 900 eV": 196.7}, "error_in_%": {"Ge and Nb_pv at 400 eV": -42.4, "Ge_d and Nb_sv at 400 eV": -9.0, "Ge_sv_GW and Nb_sv_GW at 900 eV": 33.2}}, {"distance_Å": 1.1, "all_electrons_eV": 95.08, "VASP_eV": {"Ge and Nb_pv at 400 eV": 58.45, "Ge_d and Nb_sv at 400 eV": 82.48, "Ge_sv_GW and Nb_sv_GW at 900 eV": 115.9}, "error_in_%": {"Ge and Nb_pv at 400 eV": -38.5, "Ge_d and Nb_sv at 400 eV": -13.2, "Ge_sv_GW and Nb_sv_GW at 900 eV": 21.9}}, {"distance_Å": 1.2, "all_electrons_eV": 61.02, "VASP_eV": {"Ge and Nb_pv at 400 eV": 40.06, "Ge_d and Nb_sv at 400 eV": 51.0, "Ge_sv_GW and Nb_sv_GW at 900 eV": 69.11}, "error_in_%": {"Ge and Nb_pv at 400 eV": -34.3, "Ge_d and Nb_sv at 400 eV": -16.4, "Ge_sv_GW and Nb_sv_GW at 900 eV": 13.3}}, {"distance_Å": 1.3, "all_electrons_eV": 38.84, "VASP_eV": {"Ge and Nb_pv at 400 eV": 27.37, "Ge_d and Nb_sv at 400 eV": 32.14, "Ge_sv_GW and Nb_sv_GW at 900 eV": 41.72}, "error_in_%": {"Ge and Nb_pv at 400 eV": -29.5, "Ge_d and Nb_sv at 400 eV": -17.3, "Ge_sv_GW and Nb_sv_GW at 900 eV": 7.4}}, {"distance_Å": 1.4, "all_electrons_eV": 24.18, "VASP_eV": {"Ge and Nb_pv at 400 eV": 18.45, "Ge_d and Nb_sv at 400 eV": 20.41, "Ge_sv_GW and Nb_sv_GW at 900 eV": 25.15}, "error_in_%": {"Ge and Nb_pv at 400 eV": -23.7, "Ge_d and Nb_sv at 400 eV": -15.6, "Ge_sv_GW and Nb_sv_GW at 900 eV": 4.0}}, {"distance_Å": 1.5, "all_electrons_eV": 14.32, "VASP_eV": {"Ge and Nb_pv at 400 eV": 11.93, "Ge_d and Nb_sv at 400 eV": 12.68, "Ge_sv_GW and Nb_sv_GW at 900 eV": 14.68}, "error_in_%": {"Ge and Nb_pv at 400 eV": -16.7, "Ge_d and Nb_sv at 400 eV": -11.5, "Ge_sv_GW and Nb_sv_GW at 900 eV": 2.5}}, {"distance_Å": 1.6, "all_electrons_eV": 7.648, "VASP_eV": {"Ge and Nb_pv at 400 eV": 7.006, "Ge_d and Nb_sv at 400 eV": 7.203, "Ge_sv_GW and Nb_sv_GW at 900 eV": 7.815}, "error_in_%": {"Ge and Nb_pv at 400 eV": -8.4, "Ge_d and Nb_sv at 400 eV": -5.8, "Ge_sv_GW and Nb_sv_GW at 900 eV": 2.2}}, {"distance_Å": 1.8, "all_electrons_eV": 0.16, "VASP_eV": {"Ge and Nb_pv at 400 eV": 0.408, "Ge_d and Nb_sv at 400 eV": 0.255, "Ge_sv_GW and Nb_sv_GW at 900 eV": 0.227}}, {"distance_Å": 2.0, "all_electrons_eV": -2.976, "VASP_eV": {"Ge and Nb_pv at 400 eV": -2.839, "Ge_d and Nb_sv at 400 eV": -2.949, "Ge_sv_GW and Nb_sv_GW at 900 eV": -2.94}}, {"distance_Å": 2.2, "all_electrons_eV": -4.015, "VASP_eV": {"Ge and Nb_pv at 400 eV": -3.966, "Ge_d and Nb_sv at 400 eV": -4.002, "Ge_sv_GW and Nb_sv_GW at 900 eV": -3.997}}]}, "run_times": ["a free atom's levels in PySCF, in r²SCAN and then Hartree–Fock, to choose its frozen core, 2 runs (1 atoms): 3 to 13 s each on 16 vCPUs (AMD EPYC).", "all-electron runs of a free atom in PySCF: a search of its configurations in r²SCAN, and then LDA, PBE0, ωB97M-V, Hartree–Fock, MP2 and CCSD(T), 2 runs (1 atoms): 18 to 170 s each on 16 vCPUs (AMD EPYC).", "all-electron runs of the pair at each distance in PySCF: a search of its configurations in r²SCAN, and then LDA, PBE0, ωB97M-V, Hartree–Fock, MP2 and CCSD(T) (2 atoms): 4,665 s on 32 vCPUs (AMD EPYC).", "a search of the pair's configurations, in all-electron Hartree–Fock in PySCF (2 atoms): 1,915 s on 16 vCPUs (AMD EPYC).", "all-electron runs of a free atom in PySCF, from each high-spin filling of its s and d orbitals: r²SCAN, LDA, PBE0, ωB97M-V, Hartree–Fock, MP2 and CCSD(T) (1 atoms): 182 s on 16 vCPUs (AMD EPYC).", "all-electron r²SCAN single points without spin in PySCF, of the pair and its atoms (2 atoms): 126 s on 16 vCPUs (AMD EPYC)."]}